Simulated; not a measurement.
{"formula": "Sc2O2S", "space_group": "P-3m1", "property": "effective masses", "method": {"name": "r²SCAN without spin–orbit coupling or phonons, as the bare bands' conductivity masses, averaged over each edge's carriers at 300 K", "program": "The DFT code and BoltzTraP2 26.3.1", "known_error": "In our tests against HSE06 with spin–orbit coupling, r²SCAN's mean masses were 8% off for the electrons of 12 semiconductors and 13% off for the holes of nine, which were mostly too light."}, "notes": ["A carrier's mass is the harmonic mean over directions.", "The distance to the next band is the least at one k-point, among the states within 0.1 eV of the edge.", "The remaining notes are on the crystal's structure and ground state.", "The gap in r²SCAN is typically 20 to 30% too narrow, by our tests."], "structure": {"cell": {"a": 3.531, "c": 6.257}, "sites": [["Sc", "2d", "1/3", "2/3", 0.2866], ["O", "2d", "1/3", "2/3", 0.6294], ["S", "1a", 0, 0, 0]], "relaxed_in": "r²SCAN", "starting_structure": "a calculated one from the Alexandria database"}, "values": {"electron_mass_mₑ": 0.83, "electron_masses_by_direction_mₑ": {"in the ab plane": 0.72, "along c": 1.2}, "electron_density_of_states_mass_mₑ": 1.3, "effective_density_of_conduction_states_at_300_K_per_cm3": 3.8e+19, "conduction_bottom_at": "K", "distance_to_the_next_conduction_band_eV": 1.32, "hole_mass_mₑ": 0.83, "hole_masses_by_direction_mₑ": {"in the ab plane": 0.58, "along c": 7.4}, "hole_density_of_states_mass_mₑ": 2.7, "effective_density_of_valence_states_at_300_K_per_cm3": 1.1e+20, "valence_top_at": "A", "distance_to_the_next_valence_band_eV": 0.0}, "ground_state": {"method": "r²SCAN", "program": "dft", "energy_above_hull_meV_per_atom": 7, "magnetic_order": "none"}, "notes_on_the_results": {"notes": ["Two bands meet at the valence top, to within 5 meV.", "The remaining notes are on the crystal's structure and ground state.", "The crystal lies 7 meV per atom above another structure of this formula, a measured one (COD 1537470) in space group P6_3/mmc."]}, "run_times": {"this_property": ["r²SCAN single point with band energies, 6 runs (5 atoms, 196 k-points): from 5 s (bands at 101 k-points) to 8 s (bands at 320 k-points) on 4 vCPUs (AMD EPYC), summing to 40 s.", "BoltzTraP2, band interpolation and Boltzmann transport (5 atoms, 3 bands, 488 irreducible k-points): 10 s on 4 vCPUs (AMD EPYC).", "Together these used 3.3 vCPU-minutes."]}}